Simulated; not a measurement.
{"formula": "Fr3O4At", "space_group": "Imm2", "property": "effective masses", "method": {"name": "r²SCAN+rVV10 without spin–orbit coupling or phonons, as the bare bands' conductivity masses, averaged over each edge's carriers at 300 K", "program": "The DFT code and BoltzTraP2 26.3.1", "known_error": "Without spin–orbit coupling, masses in compounds of Tl, Pb, Bi, Po or At can be far off, and in our tests on two lead chalcogenides were about four times the measured ones or more."}, "notes": ["A carrier's mass is the harmonic mean over directions.", "The distance to the next band is the least at one k-point, among the states within 0.1 eV of the edge.", "Spin–orbit coupling on its heavy atoms can change the masses markedly.", "Coordinates of k are in the reciprocal axes of the conventional cell.", "The remaining notes are on the crystal's structure and ground state.", "Nearly all the compounds of At and Fr from which the hull is built are copies of like elements' compounds, so a missing competing phase is likelier than usual.", "Spin–orbit coupling, left out unless a result names it, is strong in At. In our r²SCAN tests it raised four astatides' formation energies by 0.2 eV per At atom, lowered KAtF₄'s by as much, and narrowed the astatides' gaps by up to 0.9 eV.", "The gap in r²SCAN+rVV10 is typically 20 to 30% too narrow, by our tests.", "With spin–orbit coupling a gap in r²SCAN+rVV10 is usually too narrow, so it needn't be nearer the real one than the gap without."], "structure": {"cell": {"a": 6.562, "b": 10.125, "c": 6.416}, "sites": [["Fr", "2a", 0, 0, 0], ["Fr", "4d", 0, 0.2488, 0.4747], ["O", "4c", 0.2716, 0, 0.6675], ["O", "4d", 0, 0.297, 0.9499], ["At", "2b", 0, 0.5, 0.9744]], "relaxed_in": "r²SCAN+rVV10", "starting_structure": "a guess, made by putting other elements into another crystal's structure, with its cell estimated from like compounds, by learned potentials and a fit to DFT's volumes"}, "values": {"electron_mass_mₑ": 1.1, "electron_masses_by_direction_mₑ": {"along a": 0.72, "along c": 0.99, "along b": 3.3}, "electron_density_of_states_mass_mₑ": 2.8, "effective_density_of_conduction_states_at_300_K_per_cm3": 1.2e+20, "conduction_bottom_at": "near k = (0.44, 0.07, 0)", "distance_to_the_next_conduction_band_eV": 0.5, "hole_mass_mₑ": 1.3, "hole_masses_by_direction_mₑ": {"along b": 0.44, "along a": 25, "along c": 44}, "hole_density_of_states_mass_mₑ": 6.7, "effective_density_of_valence_states_at_300_K_per_cm3": 4.4e+20, "valence_top_at": "zone-boundary point k = (0.5, 0.5, 0)", "distance_to_the_next_valence_band_eV": 0.64}, "ground_state": {"method": "r²SCAN+rVV10", "program": "dft", "energy_above_hull_meV_per_atom": 17, "magnetic_order": "none"}, "run_times": {"this_property": ["r²SCAN+rVV10 single point with band energies, 2 runs (8 atoms, 48 k-points): 50 s (bands at 1 k-point) and 70 s (bands at 48 k-points) on 4 vCPUs (Intel Xeon).", "r²SCAN+rVV10 single point with band energies, 5 runs (8 atoms, 48 k-points): from 33 s (bands at 274 k-points) to 65 s (bands at 320 k-points) on 16 vCPUs (Intel Xeon), summing to 4.0 min.", "BoltzTraP2, band interpolation and Boltzmann transport (8 atoms, 3 bands, 824 irreducible k-points): 22 s on 4 vCPUs (AMD EPYC).", "Together these used 73 vCPU-minutes."]}}